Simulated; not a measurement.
{"formula": "Pd2CuZn3Al3", "space_group": "P-62m", "property": "orbital make-up of the electronic states", "method": {"name": "r²SCAN, with Löwdin's projections of the states", "program": "our DFT code", "known_error": "In our tests on 61 crystals, our DFT code and VASP agreed within 0.05 eV on a centre and 1 point on a share nine times in ten, but another choice of orbitals often changes a share by 10 to 60% of itself, and typically moves a centre by 0.1 eV, or by 0.3 for an early metal's d and 0.7 for a metal's p."}, "notes": ["Our DFT code projects the states on free atoms' orbitals, made orthogonal by Löwdin's method, and our own script averages over energy, so counts and shares are approximate.", "A shell's centre is the mean energy of the middle 80% of its filled states, over all its element's atoms, and its marks are the means around their 10% and 90% points. Its count includes its share of the bonds, so a formally empty shell has one too.", "In our tests against measurement (in arXiv:1505.05245 and arXiv:2007.11150), r²SCAN put the d states of Zn and Cd 1.6 to 3.2 eV too high.", "Energies are from the Fermi level, and states are counted down to −12 eV, or −17 for Zn 3d and Al 3p. A shell may have gaps between its marks, so its centre is a mean and needn't be a level. Weight in a distant band can pull a mark far out, and the centre too.", "Densities of states are of both spins, and are converged to about 5%, except beside narrow peaks and in dips. Those at the Fermi level are averaged over about 0.1 eV, so beside a steep edge they take in its tail."], "caution": "Some of these results are doubtful; see the notes after them.", "values": {"filled_shells": {"Pd 4d": {"electrons_per_atom": 9.4, "centre_eV": -3.95, "lower_mark_eV": -5.8, "upper_mark_eV": -2.3}, "Cu 3d": {"electrons_per_atom": 9.8, "centre_eV": -3.62, "lower_mark_eV": -4.7, "upper_mark_eV": -2.8}, "Zn 3d": {"electrons_per_atom": 10.0, "centre_eV": -7.79, "lower_mark_eV": -8.1, "upper_mark_eV": -7.1}, "Al 3p": {"electrons_per_atom": 2.7, "centre_eV": -4.06, "lower_mark_eV": -8.2, "upper_mark_eV": -0.7}}, "states_at_the_fermi_level_per_eV_per_atom": 0.25, "mean_states_per_eV_per_atom_in_ranges_from_the_fermi_level": {"−1.5 to 0 eV": 0.32, "−0.3 to 0 eV": 0.33, "0 to 0.3 eV": 0.18, "0 to 1.5 eV": 0.21}, "shares_at_the_fermi_level_percent": {"Al 3p": 39, "Pd 4d": 17, "Cu 3d": 2, "Zn 3d": 1, "the rest": 40}, "states_at_the_fermi_level_per_eV_per_atom_of_its_element": {"Pd 4d": 0.19, "Cu 3d": 0.048, "Zn 3d": 0.009, "Al 3p": 0.29}}, "structure": {"cell": {"a": 7.196, "c": 2.841}, "sites": [["Pd", "2c", "1/3", "2/3", 0], ["Cu", "1b", 0, 0, 0.5], ["Zn", "3f", 0.2831, 0, 0], ["Al", "3g", 0.6292, 0, 0.5]], "relaxed_in": "r²SCAN", "starting_structure": "a calculated one from the Alexandria database"}, "ground_state": {"method": "r²SCAN", "program": "our DFT code", "energy_above_hull_meV_per_atom": 89, "magnetic_order": "none"}, "notes_on_the_results": {"notes": ["Within 1.5 eV of the Fermi level the density of states, per eV and atom and averaged over about 0.1 eV, is highest (0.38) at the lower end of that range. Within 1.5 eV of the Fermi level it is lowest (0.16) at +0.25 eV.", "The rest of the states lies in shells that aren't named, such as most elements' outer s, or in no orbital, as between the atoms. At the Fermi level it is so large that the named shells are a poor description. Most metals' empty p shells aren't projected on, so their neighbours' counts and shares take in part of that weight."]}, "run_times": {"this_property": ["Our DFT code, r²SCAN single point with density of states (9 atoms, 432 k-points, 2,783-point k-mesh for the density of states): 11 s on 16 vCPUs (AMD EPYC)."]}}